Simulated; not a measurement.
{"material": "amorphous Hf₀.₉Sc₀.₁O₁.₉₅ on Si", "family": "amorphous oxides melted in DFT on cubic channels", "design": {"channel": "Si", "host": "Hf", "guest": "Sc", "share": 0.1, "nitrogen": 0}, "what": "band alignment of amorphous Hf₀.₉Sc₀.₁O₁.₉₅ and Si(001), as the mean of 4 stacks", "method": "A stack is periodic, with two abrupt interfaces on Si(001), and has no native oxide, interlayer, hydrogen or fixed charge. The insulator has just enough extra anions to take the electrons of the faces' cut bonds. The insulator was first melted and quenched between the faces by the learned potential PET-MAD. It was melted again by Langevin dynamics in r²SCAN (420 eV, Γ point, steps of 3 fs, every mass set to 25 u), for 3.6 ps at 4500 K, and cooled over 8.1 ps. The channel was held as the potential had left it, and its outer three planes were freed below 1100 K. Then r²SCAN relaxed it for up to about eight steps at one k-point, with the channel's inner planes held, and lined up the two sides by the potentials at their atoms. The insulator's edges are medians over 6 cells of the glass alone, which PET-MAD quenched and r²SCAN relaxed. They are from PBE0 with 1/ε∞ of exact exchange, in one snapshot of PET-MAD's zero-point and 300 K vibrations. The channel's edges are HSE06's at r²SCAN's lattice, with the valence edge raised as spin–orbit coupling raises r²SCAN's. The code is our DFT code, but for the channel's lattice and spin–orbit shift and the glass's ε∞, which are VASP's. The optical permittivity is from r²SCAN in VASP.", "check_against_measurements": {"summary": "This method failed its check, on eight pairs whose measured values were already known, all by internal photoemission in one group. The insulator's conduction edge over the channel's valence edge was 0.46 eV off about its mean miss (root mean square), where 0.35 was asked. The same stacks gave about 0.6 without the DFT melt, and one value for every pair would give 0.22. The edge lay 0.4 eV too low on silicon, on average, with ZrO₂'s 0.9 eV too low, and 0.4 eV too high on Ge and GaAs. Barriers for holes weren't scored. The channel's gap, which the barrier for electrons subtracts, is unchecked, as are the density, the permittivity and the bonds.", "properties": {}}, "caveats": ["The channel's faces keep much of the shape that the potential gave them. In trials, about three quarters of silicon's bonds to the insulator outlasted the DFT melt, and a third of Ge's and GaAs's. A silica-rich glass may melt only in part, as half or more of a silica layer's bonds outlasted it too.", "A stack has a gap if r²SCAN gives it over 0.3 eV at its one k-point. The others are averaged in, and the mean is unsound if they are the majority.", "By our own rule, a cell is partly crystallised if its cations' strongest Bragg peak is over half a perfect crystal's. Glassy ones have 0.15 to 0.4 of it, and some lie between.", "The hybrid's gaps of these glasses can miss those of real films by about 2 eV either way. Silica's is 9.9 eV against a measured 8.9 (Afanas'ev and Stesmans, 2000)."], "against_photoemission": "This very pair wasn't compared. In the check's HfO₂ on Si, the insulator's conduction edge over the channel's valence edge is 0.22 eV below the median of 3 series of measurements (whose values span 0.1 eV), and the barrier for holes is 0.84 eV above the median of 6 series of measurements (whose values span 0.6 eV). In the check's Hf₀.₉Si₀.₁O₂ on Si, without the DFT melt, the insulator's conduction edge over the channel's valence edge is 0.25 eV below one group's measured value, and the barrier for holes is 0.63 eV above one group's measured value. This design may miss by another amount.", "percent_of_stacks_with_a_gap": 100.0, "channel_gap_ev": 1.117, "values": {"electron_barrier_ev": 1.603, "hole_barrier_ev": 3.341, "insulator_gap_ev": 6.061, "density_g_cm3": 8.464, "optical_permittivity": 4.087}, "standard_errors_of_sampling": {"electron_barrier_ev": 0.179, "hole_barrier_ev": 0.183, "insulator_gap_ev": 0.1, "density_g_cm3": 0.106, "optical_permittivity": 0.057}, "standard_deviation_between_stacks_ev": 0.337, "with_the_glass_edges_from": {"r2scan": {"electron_barrier_ev": 0.993, "hole_barrier_ev": 2.476}, "hse06": {"electron_barrier_ev": 1.452, "hole_barrier_ev": 3.166}, "dielectric_dependent_pbe0_at_rest": {"electron_barrier_ev": 1.796, "hole_barrier_ev": 3.54}}, "partly_crystallised_but_counted_with_the_rest": {"stacks": "0 of 4", "cells_of_the_glass": "0 of 6"}, "without_the_dft_melt": {"electron_barrier_ev": 1.499, "hole_barrier_ev": 3.445}, "definitions": "The barrier for holes is the channel's valence edge less the insulator's, and that for electrons is the insulator's conduction edge less the channel's. By our own rule, the glass's valence edge passes over one filled level for every 20 anions, which in oxides usually puts it 0.2 to 0.7 eV under the highest, and with nitrogen can put it further. Its conduction edge passes over up to as many empty levels that are spread over fewer than ten atoms.", "run_times": ["r²SCAN and HSE06 on the channel's crystal in our DFT code (8 atoms): 26 s on 16 vCPUs (Intel Xeon).", "melt, quench and vibrations of the glass with PET-MAD, 6 runs (106 atoms): 2,211 to 2,326 s each on 4 vCPUs (AMD EPYC).", "r²SCAN relaxation of the glass in our DFT code, 6 runs (106 atoms): 157 to 809 s each on 16 vCPUs (AMD EPYC, Intel Xeon).", "levels of the glass in our DFT code, once with HSE06 and twice with dielectric-dependent PBE0, 6 runs (106 atoms): 526 to 819 s each on 16 vCPUs (AMD EPYC, Intel Xeon).", "melt and quench of the insulator on the channel with PET-MAD, 4 runs (216 atoms): 538 to 794 s each on 16 vCPUs (AMD EPYC, Intel Xeon).", "r²SCAN dynamics of the stack in our DFT code, 156 runs (216 atoms): 616 to 4,012 s each on 16 vCPUs (AMD EPYC, Intel Xeon).", "r²SCAN relaxation of the stack in our DFT code, 8 runs (216 atoms): 169 to 256 s each on 16 vCPUs (AMD EPYC, Intel Xeon)."]}